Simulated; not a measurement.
{"formula": "LiTi2O4", "space_group": "Fd-3m", "property": "a calculation that gave no result", "of": "the elastic constants, and the bulk, shear and Young's moduli, in HSE06", "method": {"name": "small strains in HSE06, starting from the crystal as relaxed in HSE06", "program": "dft", "in_general": "The crystal is relaxed in HSE06, with D3 dispersion if its ground state is in HSE06+D3 or has layers, chains or molecules, and strained slightly along each independent direction, in its magnetic order. Each cell's atoms are relaxed on a coarse k-mesh, and r²SCAN's change of stress on a fine one corrects for that, except in magnetic, correlated or nearly gapless insulators. The moduli are Hill's means at 0 K. The DFT code relaxes the crystal and each strained cell's atoms, and gives the stresses. Our own scripts combine them and fit the constants."}, "notes": ["Its times may leave out other runs that it had begun."], "structure": {"origin_choice": 2, "cell": {"a": 8.423}, "sites": [["Li", "8a", 0.125, 0.125, 0.125], ["Ti", "16d", 0.5, 0.5, 0.5], ["O", "32e", 0.2634, 0.2634, 0.2634]], "relaxed_in": "HSE06", "starting_structure": "a measured one from the Crystallography Open Database"}, "notes_on_the_results": {"notes": ["The electrons did not reach self-consistency."]}, "run_times": {"this_calculation": ["HSE06 relaxation in a fixed cell for the elastic constants, 8 runs (14 atoms, 75 k-points, spin-polarised): from 3.6 min (2 steps) to 43 min (8 steps) on 16 vCPUs, summing to 2.1 h.", "HSE06 relaxation in a fixed cell for the elastic constants, unconverged (14 atoms, 75 k-points, spin-polarised, 25 steps): 2.3 h on 16 vCPUs (AMD EPYC).", "HSE06 single point for the elastic constants, with its SCF unconverged, 2 runs (14 atoms, 75 k-points, spin-polarised): 70 s to 2.3 min each on 16 vCPUs (AMD EPYC).", "Together these used 72 vCPU-hours."]}}